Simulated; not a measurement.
{"material": "amorphous Ta₅₇Ti₃₃Si₁₀ oxide", "family": "optical oxide films and glasses", "design": {"base": "Ta", "second": "Ti", "second_percent": 33, "third": "Si", "third_percent": 10, "fourth": null, "fourth_percent": 0}, "nominal_atomic_percent": {"O": 69.56, "Si": 3.04, "Ta": 17.35, "Ti": 10.05}, "method": "One cell of this glass, which learned potentials quenched from the melt and DFT then relaxed. One cell's values scatter about the glass's. Springs kept the hot anions from pairing. So fast a quench leaves more disorder than a real glass has, and the composition may really crystallise or unmix. VASP then calculated the cells in r²SCAN+rVV10 at one k-point, without spin. A cell counts as relaxed if no force is over 0.15 eV/Å. A learned potential proposes how the ions follow a strain or a field, and directions in which it slides are pinned. That can leave one cell's modulus a fifth too high. The moduli are Voigt's averages, an upper bound. Neighbours are counted within 1.32 times the cation's usual distance to its three nearest anions, and their means are over the cations. The mean bond length averages each kind of bond's median. The formation energy is from the elements' crystals and molecules, whose runs had their own cutoff and k-meshes, with no correction. The electrons' responses are plain r²SCAN's. The spectrum is of independent electrons on a finer mesh, with the empty bands raised by HSE06's shift. Tauc's line is fitted where α is 30,000 to 200,000 per cm, and no gap is given where it ends well below the cells' lowest transitions. The index is at 633 nm, from ε∞ in a finite field, with that spectrum's dispersion.", "check_against_measurements": {"summary": "Against measurements on dense films and bulk glasses of oxides and oxynitrides, this method's mean error, and its root-mean-square error in a change, were: density 1% low and 5% (45 cases); Young's modulus 18% low and 21% (29 cases); index 1% high and 3% (34 cases); dielectric constant κ 3% low and 37% (76 cases); Tauc gap 13% low and 23% (31 cases, and 1 with no value). Over amorphous materials of all sorts, they were 1% high and 2% for 50 bond lengths, and 1% high and 13% for 53 coordination numbers. No formation energy or thermal conductivity was compared.", "properties": {"density": {"bar": "met", "least_change_taken_as_resolved": "12%"}, "Young's modulus": {"bar": "missed, with an error in a change of 21% (23% among films), against a bar of 11% and 64% for predicting no change", "least_change_taken_as_resolved": "26%"}, "refractive index": {"bar": "missed, with an error in a change of 4.1% among films, against a bar of 3.5% and 19% for predicting no change", "least_change_taken_as_resolved": "7%"}, "dielectric constant κ": {"bar": "missed, with an error in a change of 37% (45% among films), against a bar of 15% and 90% for predicting no change", "least_change_taken_as_resolved": "57%"}, "Tauc gap": {"bar": "missed, with an error in a change of 23%, against a bar of 9% and 39% for predicting no change", "least_change_taken_as_resolved": "26%"}, "mean bond length": {"bar": "missed, with an error in a change of 2.7% among films, against a bar of 2% and 22% for predicting no change", "least_change_taken_as_resolved": "4%"}, "mean coordination number": {"bar": "missed, with an error in a change of 13% (15% among films), against a bar of 10% and 69% for predicting no change", "least_change_taken_as_resolved": "17%"}}}, "atoms_in_the_cell": {"O": 71, "Si": 3, "Ta": 18, "Ti": 10}, "density_g_per_cm3": 5.64, "youngs_modulus_gpa": 62.914, "mean_coordination": 5.194, "mean_bond_length_angstrom": 1.908, "formation_energy_ev_per_atom": -3.087, "static_dielectric_constant": 15.119, "refractive_index": 2.044, "tauc_gap_ev": 4.491, "bulk_modulus_gpa": 43.717, "shear_modulus_gpa": 24.963, "electronic_dielectric_constant": 4.0, "hse06_gap_between_levels_at_gamma_ev": 4.561, "failures": [], "structure_from_the_learned_potential": {"cubic_cell_side_angstrom": 11.362, "positions_angstrom": {"O": [[5.546, 7.144, 0.439], [2.442, 9.379, 9.719], [3.062, 2.331, 4.696], [5.929, 9.574, 6.284], [8.378, 8.807, 2.877], [2.598, 11.244, 0.502], [4.899, 9.179, 2.672], [2.218, 9.655, 4.434], [3.405, 5.597, 1.339], [9.994, 2.718, 0.367], [3.588, 0.219, 3.058], [1.977, 8.507, 7.156], [3.656, 8.957, 0.595], [11.238, 2.072, 2.468], [8.411, 11.245, 4.01], [8.833, 10.605, 9.895], [6.429, 0.093, 8.7], [2.846, 0.521, 9.0], [6.976, 5.833, 6.809], [9.635, 0.922, 8.138], [10.901, 3.336, 8.749], [6.954, 6.291, 9.919], [4.979, 1.677, 6.522], [3.433, 11.054, 6.368], [7.475, 9.546, 0.591], [7.157, 1.095, 11.211], [0.444, 7.786, 4.053], [8.03, 8.093, 7.759], [0.046, 9.964, 10.714], [8.098, 3.35, 7.505], [2.736, 7.498, 2.857], [4.986, 10.9, 11.042], [0.124, 6.873, 8.856], [6.628, 2.41, 4.594], [1.089, 0.901, 4.501], [7.995, 6.765, 1.33], [5.265, 5.03, 8.551], [6.284, 8.933, 9.905], [2.019, 2.585, 10.689], [0.423, 5.701, 2.446], [0.535, 4.081, 4.483], [7.532, 4.981, 3.591], [6.264, 11.278, 2.167], [4.538, 4.539, 6.065], [9.66, 2.103, 5.686], [4.003, 7.193, 9.71], [2.396, 3.363, 2.255], [0.714, 4.69, 11.186], [9.148, 5.721, 8.46], [5.802, 6.78, 3.002], [7.302, 7.715, 4.915], [2.795, 5.593, 7.671], [4.426, 9.908, 8.367], [0.005, 1.058, 10.16], [7.206, 0.459, 6.313], [9.404, 0.281, 1.516], [6.541, 3.544, 1.285], [4.786, 7.108, 6.855], [4.966, 3.672, 3.279], [10.386, 9.214, 8.221], [4.759, 4.31, 11.144], [9.537, 6.349, 3.985], [0.748, 10.993, 7.857], [4.834, 2.068, 9.734], [8.639, 2.438, 2.772], [1.338, 7.513, 0.212], [0.344, 6.192, 6.114], [9.104, 7.826, 10.496], [4.402, 2.004, 0.891], [1.165, 9.456, 2.066], [7.267, 3.667, 9.897]], "Si": [[4.394, 5.605, 7.301], [1.644, 8.591, 3.367], [9.788, 1.865, 1.76]], "Ta": [[7.803, 6.892, 3.229], [1.352, 6.8, 7.489], [1.252, 2.651, 3.634], [10.603, 10.933, 9.138], [8.032, 10.528, 2.3], [4.484, 10.677, 1.643], [0.091, 2.904, 10.474], [1.538, 5.859, 1.015], [7.048, 10.742, 10.345], [4.755, 2.938, 5.164], [2.469, 10.273, 7.923], [7.469, 4.928, 8.367], [5.517, 11.219, 7.095], [6.153, 2.688, 10.957], [3.325, 1.258, 10.608], [6.601, 7.785, 6.568], [1.596, 9.47, 0.206], [9.613, 7.602, 8.783]], "Ti": [[8.127, 1.293, 5.066], [11.243, 6.064, 4.219], [4.106, 3.724, 1.625], [5.147, 5.93, 10.37], [7.057, 3.439, 2.997], [4.477, 7.472, 2.068], [7.36, 7.673, 11.275], [2.642, 0.022, 4.622], [4.392, 8.96, 10.066], [9.706, 2.532, 7.452]]}}, "structure_relaxed_by_dft": {"cubic_cell_side_angstrom": 11.342, "positions_angstrom": {"O": [[5.536, 7.157, 0.432], [2.451, 9.348, 9.719], [3.037, 2.386, 4.662], [5.922, 9.577, 6.247], [8.374, 8.776, 2.88], [2.61, 11.217, 0.516], [4.86, 9.146, 2.702], [2.221, 9.623, 4.434], [3.436, 5.624, 1.311], [9.961, 2.726, 0.339], [3.585, 0.235, 3.068], [1.976, 8.455, 7.159], [3.645, 8.929, 0.612], [11.24, 2.073, 2.428], [8.401, 11.246, 4.002], [8.827, 10.612, 9.857], [6.413, 0.084, 8.692], [2.854, 0.485, 8.995], [6.982, 5.833, 6.779], [9.637, 0.942, 8.075], [10.898, 3.374, 8.71], [6.943, 6.262, 9.924], [4.956, 1.662, 6.473], [3.425, 11.019, 6.363], [7.469, 9.518, 0.59], [7.149, 1.091, 11.213], [0.417, 7.774, 4.103], [8.026, 8.083, 7.749], [0.06, 9.961, 10.677], [8.064, 3.337, 7.47], [2.68, 7.453, 2.84], [4.986, 10.849, 11.033], [0.146, 6.854, 8.911], [6.613, 2.399, 4.567], [1.09, 0.903, 4.486], [7.993, 6.727, 1.328], [5.272, 5.013, 8.541], [6.289, 8.902, 9.868], [2.018, 2.601, 10.657], [0.402, 5.705, 2.47], [0.505, 4.07, 4.491], [7.509, 4.966, 3.609], [6.258, 11.242, 2.174], [4.543, 4.548, 6.048], [9.659, 2.145, 5.65], [4.005, 7.167, 9.683], [2.368, 3.432, 2.224], [0.723, 4.697, 11.182], [9.141, 5.709, 8.44], [5.785, 6.753, 2.978], [7.277, 7.708, 4.903], [2.786, 5.537, 7.691], [4.427, 9.861, 8.354], [0.006, 1.075, 10.119], [7.2, 0.49, 6.321], [9.398, 0.282, 1.498], [6.531, 3.586, 1.262], [4.768, 7.1, 6.859], [4.954, 3.656, 3.25], [10.378, 9.204, 8.19], [4.729, 4.277, 11.108], [9.497, 6.331, 4.01], [0.763, 10.973, 7.818], [4.832, 2.05, 9.713], [8.632, 2.448, 2.744], [1.336, 7.492, 0.214], [0.29, 6.158, 6.156], [9.098, 7.828, 10.479], [4.399, 1.998, 0.898], [1.125, 9.437, 2.078], [7.275, 3.652, 9.875]], "Si": [[4.376, 5.593, 7.304], [1.608, 8.563, 3.377], [9.779, 1.869, 1.734]], "Ta": [[7.784, 6.877, 3.23], [1.342, 6.75, 7.514], [1.25, 2.667, 3.621], [10.593, 10.932, 9.102], [8.038, 10.505, 2.302], [4.475, 10.644, 1.653], [0.09, 2.933, 10.442], [1.539, 5.849, 1.052], [7.04, 10.718, 10.333], [4.746, 2.951, 5.138], [2.463, 10.216, 7.909], [7.453, 4.919, 8.346], [5.502, 11.199, 7.081], [6.151, 2.679, 10.932], [3.308, 1.259, 10.593], [6.588, 7.778, 6.567], [1.585, 9.441, 0.219], [9.623, 7.582, 8.765]], "Ti": [[8.123, 1.308, 5.07], [11.202, 6.046, 4.253], [4.099, 3.731, 1.601], [5.138, 5.916, 10.375], [7.048, 3.436, 2.975], [4.447, 7.447, 2.054], [7.38, 7.655, 11.262], [2.629, 0.009, 4.618], [4.397, 8.937, 10.055], [9.7, 2.565, 7.418]]}}, "run_times": ["melt and quench on the learned potential PET-MAD-S 1.6 (with VASP's single points, to correct its pressure), 4 runs (102 atoms): 9,415 to 12,140 s each on 4 vCPUs (AMD EPYC).", "r²SCAN+rVV10 relaxation in VASP, 6 runs (98 to 102 atoms): 712 to 6,259 s each on 16 vCPUs (AMD EPYC).", "r²SCAN response to a field in VASP, 4 runs (98 to 102 atoms): 1,290 to 2,645 s each on 16 vCPUs (AMD EPYC, Intel Xeon).", "r²SCAN response to a field in VASP (again, by damped steps, as the Born charges had missed their sum rule) (102 atoms): 4,615 s on 16 vCPUs (AMD EPYC).", "r²SCAN+rVV10 force constants in VASP, 4 runs (98 to 102 atoms): 625 to 819 s each on 16 vCPUs (AMD EPYC, Intel Xeon).", "r²SCAN+rVV10 elastic constants in VASP, 6 runs (98 to 102 atoms): 1,041 to 2,154 s each on 16 vCPUs (AMD EPYC, Intel Xeon).", "HSE06 levels in VASP, 4 runs (98 to 102 atoms): 269 to 339 s each on 16 vCPUs (AMD EPYC, Intel Xeon).", "r²SCAN optical spectrum in VASP, 4 runs (98 to 102 atoms): 552 to 1,056 s each on 16 vCPUs (AMD EPYC, Intel Xeon).", "melt and quench on the learned potential PET-MAD-S 1.6, 2 runs (98 to 102 atoms): 3,954 to 16,449 s each on 4 vCPUs (AMD EPYC, Intel Xeon)."]}